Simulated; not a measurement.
{"fragment": "cyclo[CCH2CHCHCHCHCHCH]", "formula": "C8H8", "face": "θ-CuAl₂(001)", "about": "Part of a network of reactions for the thermal atomic layer deposition of CuAl2 on itself. The slab was cut from the crystal at rev-vdW-DF2's lattice (a = 6.044, c = 4.870 Å), and is 7.1 Å thick, with its lowest 55% of atoms held and Al outermost. In rev-vdW-DF2 it had the lowest surface energy of 29 endings of 9 low-index faces that aren't polar, each in its smallest cell, at chemical potentials midway between those of the film's equilibria with its two neighbouring solids. In rev-vdW-DF2's tests of this slab with Cl, CO and an adatom, a finer k-mesh than the energies' moved an energy of adsorption by up to 0.07 eV (5.8%), a wider cell (where the site was the same) by 0.02 eV (1.8%), and more held layers by 0.10 eV (8.0%), where the percentages are of those energies' mean size. The film is taken to be this form of the crystal, though it may grow in another, or be amorphous.", "method": "Plane-wave PAW DFT. rev-vdW-DF2 made the structures and vibrations, from starts that learned potentials proposed, and r²SCAN+rVV10, optB88-vdW and RPBE are single points on those structures. optB88-vdW is close kin to rev-vdW-DF2, so their agreement shows little, and RPBE has no dispersion, so it binds large fragments too weakly. A star marks what is adsorbed. Each fragment is alone in its cell on a clean face, where a film that grows is crowded and rough. Energies are electronic, with no zero-point energy unless they say so. The slab is Al64Cu24, with its lowest 48 atoms held, in a cell of 1.46 nm² by 25 Å, with a dipole correction. Its k-mesh is 3×3 for structures and 3×3 for energies, which are extrapolated from a Gaussian smearing of 0.2 eV. Each energy had a search for lower electronic states. rev-vdW-DF2's also tested for a magnet, and the other methods have spin only where it found one. Free molecules and solids were relaxed in rev-vdW-DF2 too, in cells and meshes of their own, and each method has one cutoff for them and the slab. Atoms count as bonded within 1.22 times the sum of their covalent radii plus 0.1 Å, and hollows of different stacking aren't told apart. Wavenumbers are with the slab held still, so by the reduced mass the stretch of a bond to one of its atoms is too low, by up to about half where that atom is much the lighter.", "search": "The learned potential PET-MAD relaxed 112 starts, which were made by docking it at random sites. It then tried 96 changes to the lowest. Another learned potential relaxed 144 more starts. DFT relaxed 5 of the proposed structures.", "known_errors": ["Against 9 binding energies of H, O and small molecules on Ru, Rh and Ir, derived from measurements, the mean absolute error was 0.33 eV (29% of the mean size) in rev-vdW-DF2, 0.49 (43%) in r²SCAN+rVV10, 0.33 (29%) in optB88-vdW and 0.29 (25%) in RPBE. In rev-vdW-DF2, all of them were too strong. RPBE's error is mostly that of NH₃ and two alkanes, which it binds too weakly or not at all. In rev-vdW-DF2, 7 differences between them of over 0.2 eV (0.61 on average) were 25% off, and 100% had the right sign. So rev-vdW-DF2 missed our pass mark (0.2 eV and 25%, with differences under 50% off and 85% right in sign). Trends between faces are barely tested. No measured case had a halogen, a precursor or a large ligand, or was on Mo or a compound.", "A random 75 early fragments were searched again, about three times as hard and from another seed. In rev-vdW-DF2 that found a state over 0.1 eV lower (3% of a mean formation energy) in 6 of them, by at most 0.8 eV. The larger ones among them had had about 50 to 65 starts on PET-MAD, where later ones have 112."], "first_starts_that_became_something_else_on_PET-MAD": {"[CH]1[CH][C]2[CH2][CH][CH][CH]2[CH]1*": 7, "[CH]1[CH][CH][C]2[CH2][CH]2[CH][CH]1*": 6, "[CH]1[CH][CH][CH]2[CH][CH2][C]2[CH]1*": 2, "[C]1[CH][CH]2[CH][CH][CH][CH]2[CH2]1*": 2, "others": 3}, "formation_energy_eV": {"reaction": "8 CH4(g) → cyclo[CCH2CHCHCHCHCHCH]* + 12 H2(g)", "rev-vdW-DF2": 8.51, "r²SCAN+rVV10": 9.76, "optB88-vdW": 8.32, "RPBE": 10.84, "range": "2.52 eV, 27% of their mean size (1.44 eV without RPBE)", "signs": "agree"}, "in_rev-vdW-DF2": {"bonded": "C to 2 Al; C to 1 Al (×2)", "bonds_to_the_slab_Å": {"C1–Al(s)": [1.97, 2.08], "C2–Al(s)": [2.08], "C12–Al(s)": [2.13]}, "own_bonds_Å": {"C1–C2": 1.51, "C2–C4": 1.46, "C4–C6": 1.37, "C6–C8": 1.47, "C8–C10": 1.39, "C10–C12": 1.46, "C1–C14": 1.55, "C12–C14": 1.52}, "bader_charge_e": -2.62, "bader_charges_e": {"C1": -1.25, "C2": -0.52, "C4": -0.04, "C6": -0.08, "C8": -0.19, "C10": -0.07, "C12": -0.5, "C14": 0.05}, "work_function_eV": {"clean": 4.06, "with_it": 4.05}, "largest_move_of_a_slab_atom_Å": 0.46, "poses_and_their_eV_above_it_on_the_structures_mesh": [["C to 2 Al; C to 1 Al (×2)", 0.0], ["C to 2 Al; C to 1 Al (×2)", 0.21], ["C to 1 Al (×4)", 0.35], ["C to 2 Al (×2); C to 1 Al (×3); H to 1 Al", 0.53]], "structure_Å": "C1 0.00 0.00 1.47; C2 -1.12 -0.86 2.00; H3 -0.80 -1.81 2.48; C4 -2.09 -0.14 2.82; H5 -2.87 -0.75 3.29; C6 -2.21 1.21 3.03; H7 -3.13 1.50 3.55; C8 -1.42 2.42 2.71; H9 -2.07 3.30 2.80; C10 -0.10 2.80 2.56; H11 0.03 3.89 2.52; C12 1.13 2.04 2.37; H13 1.96 2.49 2.95; C14 0.95 0.55 2.56; H15 0.52 0.33 3.55; H16 1.94 0.04 2.54; Al(s) 1.04 -0.77 -0.01; Al(s) -1.00 1.42 0.32; Al(s) -2.03 -1.63 0.30; Al(s) 1.87 2.39 0.40"}, "run_times": ["a search for a fragment's poses with the learned potential PET-MAD (104 atoms): 939 s on 16 vCPUs (Intel Xeon).", "relaxations with a learned potential, and not DFT (104 atoms): 25 s on one shared H100.", "rev-vdW-DF2 relaxation of a slab, 6 runs (88 to 104 atoms): 45 to 410 s each on 16 vCPUs (AMD EPYC, Intel Xeon).", "rev-vdW-DF2 single point on a slab, with a search for lower electronic states, 3 runs (88 to 104 atoms): 29 to 243 s each on 16 vCPUs (AMD EPYC).", "r²SCAN+rVV10 single point on a slab, with a search for lower electronic states, 2 runs (88 to 104 atoms): 112 to 168 s each on 16 vCPUs (AMD EPYC).", "optB88-vdW single point on a slab, with a search for lower electronic states, 2 runs (88 to 104 atoms): 32 to 67 s each on 16 vCPUs (AMD EPYC).", "RPBE single point on a slab, with a search for lower electronic states, 2 runs (88 to 104 atoms): 34 to 117 s each on 16 vCPUs (AMD EPYC, Intel Xeon).", "rev-vdW-DF2 force constants of an adsorbate by finite differences in the DFT code, 3 runs (104 atoms): 803 to 811 s each on 16 vCPUs (AMD EPYC)."]}